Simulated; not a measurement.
{"material": "amorphous In₅₁Zn₂₈Ga₂₁ oxide", "family": "amorphous oxide semiconductors", "design": {"base": "In", "second": "Ga", "second_percent": 21, "third": "Zn", "third_percent": 28, "fourth": null, "fourth_percent": 0}, "nominal_atomic_percent": {"Ga": 8.9, "In": 21.61, "O": 57.63, "Zn": 11.86}, "method": "One cell of this glass, which learned potentials quenched from the melt and DFT then relaxed. One cell's values scatter about the glass's. Springs kept the hot anions from pairing. So fast a quench leaves more disorder than a real glass has, and the composition may really crystallise or unmix. VASP then calculated the cells in r²SCAN+rVV10 at one k-point, without spin. A cell counts as relaxed if no force is over 0.15 eV/Å. A learned potential proposes how the ions follow a strain or a field, and directions in which it slides are pinned. That can leave one cell's modulus a fifth too high. The moduli are Voigt's averages, an upper bound. Neighbours are counted within 1.32 times the cation's usual distance to its three nearest anions, and their means are over the cations. The mean bond length averages each kind of bond's median. The formation energy is from the elements' crystals and molecules, whose runs had their own cutoff and k-meshes, with no correction. The electrons' responses are plain r²SCAN's. ε∞ is from our DFT code, by perturbation theory on a 3×3×3 mesh, with the cells as VASP had relaxed them. The ions' part of κ is VASP's, with Born charges from a finite field at one k-point. The spectrum is VASP's, of independent electrons on a 3×3×3 mesh, with the empty bands raised by HSE06's shift. Tauc's line is fitted where α is 30,000 to 200,000 per cm, and no gap is given where it ends well below the cells' lowest transitions. The index is at 633 nm, from our DFT code's ε∞, with that spectrum's dispersion.", "check_against_measurements": {"summary": "Against measurements on dense films and bulk glasses of oxides and oxynitrides, this method's mean error, and its root-mean-square error in a change, were: density 1% low and 5% (45 cases); Young's modulus 18% low and 21% (29 cases); index 1% high and 3% (34 cases); dielectric constant κ 3% low and 37% (76 cases); Tauc gap 13% low and 23% (31 cases, and 1 with no value). Over amorphous materials of all sorts, they were 1% high and 2% for 50 bond lengths, and 1% high and 13% for 53 coordination numbers. No formation energy or thermal conductivity was compared. Those cases had ε∞ from VASP's finite field at one k-point, so the index and κ with our DFT code's ε∞ haven't been compared with measurements.", "properties": {"density": {"bar": "met", "least_change_taken_as_resolved": "12%"}, "Young's modulus": {"bar": "missed, with an error in a change of 21% (23% among films), against a bar of 11% and 64% for predicting no change", "least_change_taken_as_resolved": "26%"}, "refractive index": {"bar": "missed, with an error in a change of 4.1% among films, against a bar of 3.5% and 19% for predicting no change", "least_change_taken_as_resolved": "7%"}, "dielectric constant κ": {"bar": "missed, with an error in a change of 37% (45% among films), against a bar of 15% and 90% for predicting no change", "least_change_taken_as_resolved": "57%"}, "mean bond length": {"bar": "missed, with an error in a change of 2.7% among films, against a bar of 2% and 22% for predicting no change", "least_change_taken_as_resolved": "4%"}, "mean coordination number": {"bar": "missed, with an error in a change of 13% (15% among films), against a bar of 10% and 69% for predicting no change", "least_change_taken_as_resolved": "17%"}}}, "atoms_in_the_cell": {"Ga": 9, "In": 21, "O": 57, "Zn": 12}, "density_g_per_cm3": 6.186, "youngs_modulus_gpa": 108.906, "mean_coordination": 4.929, "mean_bond_length_angstrom": 2.064, "formation_energy_ev_per_atom": -1.753, "static_dielectric_constant": 14.308, "refractive_index": 2.141, "bulk_modulus_gpa": 111.552, "shear_modulus_gpa": 40.719, "electronic_dielectric_constant": 4.299, "hse06_gap_between_levels_at_gamma_ev": 2.329, "failures": [], "structure_from_the_learned_potential": {"cubic_cell_side_angstrom": 10.857, "positions_angstrom": {"Ga": [[10.572, 6.06, 7.362], [0.543, 10.572, 4.386], [10.678, 2.762, 1.84], [2.193, 3.316, 0.159], [10.366, 2.691, 5.721], [1.61, 0.364, 9.19], [2.68, 0.293, 6.079], [4.947, 3.74, 5.215], [2.28, 4.716, 6.218]], "In": [[2.347, 6.546, 1.433], [10.563, 8.384, 9.719], [7.65, 8.85, 0.268], [5.862, 0.292, 1.909], [4.178, 9.002, 9.654], [7.663, 3.465, 0.651], [9.282, 0.17, 7.678], [5.017, 8.959, 6.556], [6.412, 0.624, 5.493], [6.665, 0.827, 9.676], [8.974, 0.523, 2.977], [10.613, 8.253, 2.404], [2.152, 0.207, 1.489], [2.193, 5.951, 9.175], [7.625, 5.313, 5.935], [1.943, 7.947, 6.524], [10.504, 5.518, 3.967], [10.315, 3.125, 9.33], [2.351, 2.919, 3.768], [4.908, 3.66, 1.757], [4.24, 6.462, 4.161]], "O": [[1.295, 9.834, 5.915], [2.622, 2.2, 1.609], [9.163, 4.013, 5.04], [0.626, 6.162, 5.761], [9.568, 6.293, 2.123], [8.901, 4.628, 10.258], [3.66, 7.084, 10.43], [3.116, 4.655, 1.283], [4.044, 7.37, 2.345], [4.485, 2.858, 3.651], [8.876, 2.656, 2.234], [0.374, 3.89, 0.466], [1.143, 6.874, 3.088], [5.671, 10.07, 10.721], [10.803, 0.905, 1.615], [8.635, 1.926, 10.187], [2.506, 10.206, 10.453], [9.935, 9.145, 0.676], [3.256, 9.087, 7.791], [2.903, 6.143, 7.226], [6.85, 4.433, 2.554], [4.025, 10.539, 2.415], [3.159, 4.007, 9.496], [7.287, 0.903, 7.405], [9.752, 9.524, 3.847], [0.662, 7.479, 8.168], [6.656, 9.366, 5.295], [2.05, 0.946, 4.442], [5.4, 2.282, 8.849], [1.218, 1.993, 9.965], [2.974, 4.916, 4.474], [6.687, 4.683, 7.985], [5.899, 8.342, 8.329], [5.714, 5.466, 5.121], [7.032, 1.12, 3.604], [8.438, 6.705, 4.497], [6.759, 7.461, 1.472], [0.506, 3.713, 3.217], [8.17, 10.199, 9.469], [6.002, 2.081, 0.809], [3.607, 8.197, 5.087], [8.795, 6.219, 7.351], [1.214, 3.293, 5.767], [5.868, 4.823, 0.112], [0.476, 4.758, 8.423], [3.794, 3.542, 6.598], [0.871, 6.761, 10.779], [6.603, 2.935, 5.578], [9.108, 9.134, 6.904], [8.571, 7.502, 9.725], [2.375, 1.057, 7.701], [7.84, 10.611, 1.413], [9.879, 2.172, 7.453], [10.79, 10.456, 9.141], [4.49, 0.123, 6.02], [1.425, 9.643, 2.881], [10.088, 1.101, 4.751]], "Zn": [[7.776, 8.54, 8.141], [3.553, 2.471, 8.154], [7.659, 6.275, 2.688], [6.864, 2.806, 7.545], [3.328, 9.09, 3.37], [8.45, 8.575, 5.155], [10.209, 5.606, 0.452], [7.893, 5.775, 9.071], [9.592, 0.274, 0.021], [7.663, 3.137, 3.806], [5.255, 6.633, 0.682], [5.174, 4.263, 9.273]]}}, "structure_relaxed_by_dft": {"cubic_cell_side_angstrom": 10.833, "positions_angstrom": {"Ga": [[10.536, 6.048, 7.345], [0.531, 10.531, 4.363], [10.657, 2.765, 1.833], [2.193, 3.315, 0.158], [10.344, 2.686, 5.709], [1.61, 0.35, 9.166], [2.666, 0.298, 6.049], [4.94, 3.738, 5.204], [2.275, 4.71, 6.212]], "In": [[2.344, 6.547, 1.428], [10.535, 8.38, 9.68], [7.635, 8.832, 0.267], [5.841, 0.294, 1.909], [4.178, 8.975, 9.632], [7.642, 3.466, 0.646], [9.254, 0.172, 7.641], [5.008, 8.932, 6.546], [6.397, 0.634, 5.48], [6.655, 0.826, 9.664], [8.952, 0.522, 2.965], [10.585, 8.225, 2.386], [2.142, 0.21, 1.49], [2.189, 5.954, 9.155], [7.607, 5.299, 5.927], [1.941, 7.929, 6.504], [10.482, 5.505, 3.954], [10.297, 3.118, 9.31], [2.355, 2.91, 3.762], [4.892, 3.646, 1.764], [4.243, 6.454, 4.145]], "O": [[1.28, 9.806, 5.902], [2.632, 2.2, 1.608], [9.151, 4.017, 5.035], [0.635, 6.137, 5.746], [9.539, 6.274, 2.114], [8.885, 4.608, 10.221], [3.647, 7.066, 10.409], [3.116, 4.654, 1.296], [4.043, 7.363, 2.337], [4.49, 2.817, 3.65], [8.849, 2.662, 2.223], [0.376, 3.901, 0.457], [1.143, 6.848, 3.085], [5.657, 10.04, 10.697], [10.786, 0.903, 1.63], [8.614, 1.919, 10.163], [2.504, 10.165, 10.434], [9.922, 9.137, 0.668], [3.245, 9.08, 7.778], [2.921, 6.142, 7.212], [6.815, 4.43, 2.562], [4.009, 10.512, 2.401], [3.148, 4.011, 9.471], [7.26, 0.892, 7.39], [9.719, 9.494, 3.827], [0.667, 7.462, 8.146], [6.645, 9.343, 5.289], [2.036, 0.934, 4.399], [5.376, 2.272, 8.845], [1.214, 1.978, 9.956], [2.996, 4.892, 4.465], [6.657, 4.681, 7.957], [5.887, 8.278, 8.31], [5.708, 5.471, 5.121], [7.016, 1.116, 3.592], [8.433, 6.684, 4.491], [6.74, 7.464, 1.486], [0.508, 3.704, 3.222], [8.148, 10.161, 9.436], [5.983, 2.079, 0.805], [3.602, 8.177, 5.081], [8.756, 6.24, 7.34], [1.232, 3.262, 5.76], [5.874, 4.816, 0.101], [0.486, 4.741, 8.393], [3.798, 3.538, 6.602], [0.866, 6.77, 10.755], [6.61, 2.941, 5.576], [9.113, 9.103, 6.893], [8.559, 7.47, 9.726], [2.346, 1.068, 7.671], [7.817, 10.587, 1.411], [9.835, 2.183, 7.443], [10.756, 10.439, 9.103], [4.48, 0.116, 5.995], [1.418, 9.599, 2.859], [10.046, 1.086, 4.759]], "Zn": [[7.766, 8.486, 8.111], [3.535, 2.457, 8.146], [7.633, 6.267, 2.695], [6.842, 2.796, 7.544], [3.315, 9.073, 3.369], [8.44, 8.549, 5.149], [10.171, 5.62, 0.429], [7.85, 5.759, 9.065], [9.582, 0.272, 0.015], [7.649, 3.132, 3.8], [5.247, 6.609, 0.689], [5.148, 4.269, 9.243]]}}, "run_times": ["r²SCAN response to a field in our DFT code, 4 runs (99 to 104 atoms): 25 to 29 s each on one H100."]}